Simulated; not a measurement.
{"material": "MgS₀.₈₁₂₅Se₀.₁₈₇₅/AlAs₀.₉₃₇₅Sb₀.₀₆₂₅ on AlAs₀.₉₃₇₅Sb₀.₀₆₂₅(110)", "family": "junctions between semiconductors of different families", "design": {"substrate": "AlAs0.9375Sb0.0625", "face": "110", "first": "MgS0.8125Se0.1875", "second": "AlAs0.9375Sb0.0625"}, "junction": "MgS₀.₈₁₂₅Se₀.₁₈₇₅/AlAs₀.₉₃₇₅Sb₀.₀₆₂₅ on AlAs₀.₉₃₇₅Sb₀.₀₆₂₅(110)", "substrate": "AlAs0.9375Sb0.0625", "face": "110", "method": "VASP. Each layer is strained to the substrate's lattice and relaxed in r²SCAN+rVV10. Its band edges are HSE06's, plus the shift that spin–orbit coupling gives the valence edge in r²SCAN. A superlattice of the two, relaxed in r²SCAN, lines them up. An alloy's conduction edge is the centre of its lowest unfolded valley. Its valence edge comes from the centre of its cell's three top levels, split again by the standard three-band formula, with its parents' calculated splitting under this strain and the cell's own strength of spin–orbit coupling.", "check_against_measurements": {"summary": "Against 14 measured junctions between families, the barrier for holes missed by 0.38 eV on average and by up to 0.75. Ten have germanium or its tin alloy as one side, six of them from one laboratory, and all ten steps came out too large in size. Only two join a III–V to a II–VI, and both came out about 0.2 eV too small. The other two, with silicon and copper chloride, came out 0.6 eV too small, and silicon-rich layers were left out of these rules after that was seen. Ten were measured on (001), where the offset depends on the interface's make-up, and all were calculated on (110). Barriers for electrons missed by 0.34 on average, their changes were no better than predicting none, and the gaps weren't scored.", "properties": {"barrier for holes": {"bar": "missed, with values 0.38 eV off on average against a bar of 0.34, though its error in a change is 0.17 where predicting no change has 0.49", "least_change_taken_as_resolved": "0.65 eV"}}, "failed": {"barrier for electrons": "an error in a change of 0.34 eV, against a bar of 0.17 and 0.33 for predicting no change"}}, "limits": "The atoms are at rest and the interfaces abrupt. Each layer is taken as coherent and uniform, whether or not it could be grown so. This method's gaps are mostly too small, by up to about 0.3 eV in cubic III–V compounds, 0.5 in cubic II–VI ones and 0.9 in ZnO, so it can close a narrow gap that is really open. Real interfaces between families mix and dope each other, which is left out. Against the centre of the top levels in cells of 256 atoms, in r²SCAN without spin–orbit coupling, an alloy's valence edge was mostly within 0.04 eV, but up to 0.12 too low in alloys of very unlike anions, whose highest, partly localised level lay up to 0.18 above it. The small cell also mixes the valleys, so the conduction edge can lie 0.3 eV above the cell's lowest level, and is then uncertain by about 0.1.", "definition": "A barrier is the step in energy that a carrier meets in passing from the first layer into the second, as the mean of the superlattice's two interfaces. For electrons it is the second layer's conduction edge less the first's, and for holes the first layer's valence edge less the second's.", "barriers_eV": {"HSE06": {"electrons": -0.108, "holes": -2.099}, "HSE06 with spin–orbit coupling": {"electrons": -0.108, "holes": -2.138}}, "alignment_as_calculated": "of type I, with both carriers in the second layer, though its smaller barrier is near enough to zero for the method's error to change the type", "first_layer": {"material": "MgS0.8125Se0.1875", "cell": "one special quasirandom structure of 32 atoms", "unstrained_a_by_Vegards_law_A": 5.701, "mean_strain_in_plane_percent": -0.07, "strain_along_growth_axis_percent": 0.14, "mean_tensile_stress_in_plane_GPa": -0.1, "mean_bond_lengths_A": {"Mg–S": 2.452, "Mg–Se": 2.546}, "band_gap_eV": {"HSE06": 4.178, "HSE06 with spin–orbit coupling": 4.103}, "HSE06_valleys_above_conduction_edge_eV": {"Γ": [0.0], "X": [0.4, 0.4, 0.41], "Δ": [0.6, 0.6, 0.61], "L": [1.73, 1.73, 1.72, 1.72]}, "splitting_of_top_two_valence_bands_from_its_parents_under_this_strain_eV": 0.005, "small_cells_own_highest_level_above_the_valence_edge_eV": 0.138, "structure_before_relaxing": {"cell_A": [[8.057, 0.0, 0.0], [0.0, 11.394, 0.0], [0.0, 0.0, 8.066]], "symbols": ["Mg", "S", "Mg", "S", "Mg", "S", "Mg", "S", "Mg", "S", "Mg", "S", "Mg", "S", "Mg", "Se", "Mg", "S", "Mg", "S", "Mg", "S", "Mg", "Se", "Mg", "S", "Mg", "S", "Mg", "S", "Mg", "Se"], "positions_A": [[0.0, 0.0, 1.008], [0.0, 1.424, 3.025], [2.014, 2.848, 3.025], [2.014, 4.273, 1.008], [0.0, 0.0, 5.041], [0.0, 1.424, 7.058], [2.014, 2.848, 7.058], [2.014, 4.273, 5.041], [0.0, 5.697, 1.008], [0.0, 7.121, 3.025], [2.014, 8.546, 3.025], [2.014, 9.97, 1.008], [0.0, 5.697, 5.041], [0.0, 7.121, 7.058], [2.014, 8.546, 7.058], [2.014, 9.97, 5.041], [4.028, 0.0, 1.008], [4.028, 1.424, 3.025], [6.043, 2.848, 3.025], [6.043, 4.273, 1.008], [4.028, 0.0, 5.041], [4.028, 1.424, 7.058], [6.043, 2.848, 7.058], [6.043, 4.273, 5.041], [4.028, 5.697, 1.008], [4.028, 7.121, 3.025], [6.043, 8.546, 3.025], [6.043, 9.97, 1.008], [4.028, 5.697, 5.041], [4.028, 7.121, 7.058], [6.043, 8.546, 7.058], [6.043, 9.97, 5.041]]}, "structure_after_relaxing": {"cell_A": [[8.057, 0.0, 0.0], [0.0, 11.394, 0.0], [0.0, 0.0, 8.074]], "symbols": ["Mg", "S", "Mg", "S", "Mg", "S", "Mg", "S", "Mg", "S", "Mg", "S", "Mg", "S", "Mg", "Se", "Mg", "S", "Mg", "S", "Mg", "S", "Mg", "Se", "Mg", "S", "Mg", "S", "Mg", "S", "Mg", "Se"], "positions_A": [[0.009, -0.009, 1.027], [0.015, 1.443, 3.006], [2.014, 2.871, 3.017], [2.013, 4.271, 1.007], [-0.001, 0.108, 5.065], [0.014, 1.444, 7.113], [2.014, 2.872, 7.074], [2.013, 4.274, 5.042], [0.0, 5.661, 0.994], [0.008, 7.102, 2.977], [2.015, 8.506, 2.952], [2.017, 9.977, 1.01], [0.056, 5.751, 5.022], [0.007, 7.097, 7.084], [2.014, 8.501, 7.141], [2.015, 9.959, 5.049], [4.025, -0.009, 1.033], [4.014, 1.444, 3.01], [6.043, 2.811, 2.957], [6.042, 4.273, 1.007], [4.029, 0.112, 5.07], [4.013, 1.445, 7.118], [6.042, 2.812, 7.133], [6.042, 4.269, 5.043], [4.026, 5.661, 0.994], [4.02, 7.101, 2.977], [6.043, 8.493, 2.951], [6.045, 9.98, 1.01], [3.971, 5.752, 5.023], [4.02, 7.096, 7.084], [6.042, 8.492, 7.14], [6.041, 9.956, 5.047]]}}, "second_layer": {"material": "AlAs0.9375Sb0.0625", "cell": "one special quasirandom structure of 32 atoms", "unstrained_a_by_Vegards_law_A": 5.697, "mean_strain_in_plane_percent": 0.0, "strain_along_growth_axis_percent": 0.02, "mean_tensile_stress_in_plane_GPa": 0.0, "mean_bond_lengths_A": {"Al–As": 2.459, "Al–Sb": 2.596}, "band_gap_eV": {"HSE06": 1.97, "HSE06 with spin–orbit coupling": 1.856}, "HSE06_valleys_above_conduction_edge_eV": {"X": [0.0, 0.0, 0.0], "Δ": [0.14, 0.14, 0.14], "Γ": [0.7], "L": [0.74, 0.74, 0.73, 0.73]}, "splitting_of_top_two_valence_bands_from_its_parents_under_this_strain_eV": 0.0, "small_cells_own_highest_level_above_the_valence_edge_eV": 0.019, "structure_before_relaxing": {"cell_A": [[8.057, 0.0, 0.0], [0.0, 11.394, 0.0], [0.0, 0.0, 8.057]], "symbols": ["Al", "As", "Al", "As", "Al", "As", "Al", "As", "Al", "As", "Al", "As", "Al", "As", "Al", "As", "Al", "As", "Al", "As", "Al", "As", "Al", "As", "Al", "As", "Al", "As", "Al", "As", "Al", "Sb"], "positions_A": [[0.0, 0.0, 1.007], [0.0, 1.424, 3.021], [2.014, 2.848, 3.021], [2.014, 4.273, 1.007], [0.0, 0.0, 5.035], [0.0, 1.424, 7.05], [2.014, 2.848, 7.05], [2.014, 4.273, 5.035], [0.0, 5.697, 1.007], [0.0, 7.121, 3.021], [2.014, 8.546, 3.021], [2.014, 9.97, 1.007], [0.0, 5.697, 5.035], [0.0, 7.121, 7.05], [2.014, 8.546, 7.05], [2.014, 9.97, 5.035], [4.028, 0.0, 1.007], [4.028, 1.424, 3.021], [6.043, 2.848, 3.021], [6.043, 4.273, 1.007], [4.028, 0.0, 5.035], [4.028, 1.424, 7.05], [6.043, 2.848, 7.05], [6.043, 4.273, 5.035], [4.028, 5.697, 1.007], [4.028, 7.121, 3.021], [6.043, 8.546, 3.021], [6.043, 9.97, 1.007], [4.028, 5.697, 5.035], [4.028, 7.121, 7.05], [6.043, 8.546, 7.05], [6.043, 9.97, 5.035]]}, "structure_after_relaxing": {"cell_A": [[8.057, 0.0, 0.0], [0.0, 11.394, 0.0], [0.0, 0.0, 8.058]], "symbols": ["Al", "As", "Al", "As", "Al", "As", "Al", "As", "Al", "As", "Al", "As", "Al", "As", "Al", "As", "Al", "As", "Al", "As", "Al", "As", "Al", "As", "Al", "As", "Al", "As", "Al", "As", "Al", "Sb"], "positions_A": [[0.005, -0.0, 1.007], [0.015, 1.453, 3.002], [2.014, 2.874, 3.007], [2.014, 4.273, 1.007], [0.097, 0.086, 5.036], [0.015, 1.453, 7.071], [2.014, 2.874, 7.066], [2.014, 4.273, 5.036], [0.015, 5.672, 1.007], [0.02, 7.092, 3.007], [2.014, 8.546, 3.016], [2.014, 9.97, 1.007], [0.0, 5.692, 5.036], [0.02, 7.092, 7.066], [2.014, 8.546, 7.057], [2.014, 9.965, 5.036], [4.023, -0.0, 1.007], [4.013, 1.453, 3.002], [6.043, 2.853, 3.022], [6.043, 4.272, 1.007], [3.931, 0.086, 5.036], [4.013, 1.453, 7.071], [6.043, 2.853, 7.051], [6.043, 4.273, 5.036], [4.013, 5.672, 1.007], [4.008, 7.092, 3.007], [6.043, 8.46, 2.925], [6.043, 9.974, 1.007], [4.028, 5.692, 5.036], [4.008, 7.092, 7.066], [6.043, 8.46, 7.148], [6.043, 9.97, 5.036]]}}, "superlattice_before_relaxing": {"cell_A": [[8.057, 0.0, 0.0], [0.0, 11.394, 0.0], [0.0, 0.0, 32.264]], "symbols": ["Mg", "S", "Mg", "S", "Mg", "S", "Mg", "S", "Mg", "S", "Mg", "S", "Mg", "S", "Mg", "Se", "Mg", "S", "Mg", "S", "Mg", "S", "Mg", "Se", "Mg", "S", "Mg", "S", "Mg", "S", "Mg", "Se", "Mg", "S", "Mg", "S", "Mg", "S", "Mg", "S", "Mg", "S", "Mg", "S", "Mg", "S", "Mg", "Se", "Mg", "S", "Mg", "S", "Mg", "S", "Mg", "Se", "Mg", "S", "Mg", "S", "Mg", "S", "Mg", "Se", "Al", "As", "Al", "As", "Al", "As", "Al", "As", "Al", "As", "Al", "As", "Al", "As", "Al", "As", "Al", "As", "Al", "As", "Al", "As", "Al", "As", "Al", "As", "Al", "As", "Al", "As", "Al", "Sb", "Al", "As", "Al", "As", "Al", "As", "Al", "As", "Al", "As", "Al", "As", "Al", "As", "Al", "As", "Al", "As", "Al", "As", "Al", "As", "Al", "As", "Al", "As", "Al", "As", "Al", "As", "Al", "Sb"], "positions_A": [[0.009, 11.385, 1.027], [0.015, 1.443, 3.006], [2.014, 2.871, 3.017], [2.013, 4.271, 1.007], [8.055, 0.108, 5.065], [0.014, 1.444, 7.113], [2.014, 2.872, 7.074], [2.013, 4.274, 5.042], [0.0, 5.661, 0.994], [0.008, 7.102, 2.977], [2.015, 8.506, 2.952], [2.017, 9.977, 1.01], [0.056, 5.751, 5.022], [0.007, 7.097, 7.084], [2.014, 8.501, 7.141], [2.015, 9.959, 5.049], [4.025, 11.385, 1.033], [4.014, 1.444, 3.01], [6.043, 2.811, 2.957], [6.042, 4.273, 1.007], [4.029, 0.112, 5.07], [4.013, 1.445, 7.118], [6.042, 2.812, 7.133], [6.042, 4.269, 5.043], [4.026, 5.661, 0.994], [4.02, 7.101, 2.977], [6.043, 8.493, 2.951], [6.045, 9.98, 1.01], [3.971, 5.752, 5.023], [4.02, 7.096, 7.084], [6.042, 8.492, 7.14], [6.041, 9.956, 5.047], [0.009, 11.385, 9.1], [0.015, 1.443, 11.079], [2.014, 2.871, 11.09], [2.013, 4.271, 9.081], [8.055, 0.108, 13.139], [0.014, 1.444, 15.187], [2.014, 2.872, 15.148], [2.013, 4.274, 13.116], [0.0, 5.661, 9.067], [0.008, 7.102, 11.05], [2.015, 8.506, 11.026], [2.017, 9.977, 9.084], [0.056, 5.751, 13.096], [0.007, 7.097, 15.157], [2.014, 8.501, 15.215], [2.015, 9.959, 13.122], [4.025, 11.385, 9.106], [4.014, 1.444, 11.083], [6.043, 2.811, 11.03], [6.042, 4.273, 9.081], [4.029, 0.112, 13.143], [4.013, 1.445, 15.192], [6.042, 2.812, 15.207], [6.042, 4.269, 13.116], [4.026, 5.661, 9.068], [4.02, 7.101, 11.051], [6.043, 8.493, 11.025], [6.045, 9.98, 9.084], [3.971, 5.752, 13.096], [4.02, 7.096, 15.158], [6.042, 8.492, 15.214], [6.041, 9.956, 13.121], [0.005, 11.394, 17.154], [0.015, 1.453, 19.149], [2.014, 2.874, 19.154], [2.014, 4.273, 17.154], [0.097, 0.086, 21.184], [0.015, 1.453, 23.219], [2.014, 2.874, 23.213], [2.014, 4.273, 21.184], [0.015, 5.672, 17.154], [0.02, 7.092, 19.154], [2.014, 8.546, 19.163], [2.014, 9.97, 17.154], [0.0, 5.692, 21.184], [0.02, 7.092, 23.213], [2.014, 8.546, 23.204], [2.014, 9.965, 21.184], [4.023, 11.394, 17.154], [4.013, 1.453, 19.149], [6.043, 2.853, 19.169], [6.043, 4.272, 17.154], [3.931, 0.086, 21.184], [4.013, 1.453, 23.219], [6.043, 2.853, 23.198], [6.043, 4.273, 21.184], [4.013, 5.672, 17.154], [4.008, 7.092, 19.154], [6.043, 8.46, 19.072], [6.043, 9.974, 17.154], [4.028, 5.692, 21.184], [4.008, 7.092, 23.213], [6.043, 8.46, 23.295], [6.043, 9.97, 21.184], [0.005, 11.394, 25.213], [0.015, 1.453, 27.207], [2.014, 2.874, 27.212], [2.014, 4.273, 25.213], [0.097, 0.086, 29.242], [0.015, 1.453, 31.277], [2.014, 2.874, 31.272], [2.014, 4.273, 29.242], [0.015, 5.672, 25.213], [0.02, 7.092, 27.212], [2.014, 8.546, 27.222], [2.014, 9.97, 25.213], [0.0, 5.692, 29.242], [0.02, 7.092, 31.272], [2.014, 8.546, 31.262], [2.014, 9.965, 29.242], [4.023, 11.394, 25.213], [4.013, 1.453, 27.207], [6.043, 2.853, 27.227], [6.043, 4.272, 25.213], [3.931, 0.086, 29.242], [4.013, 1.453, 31.277], [6.043, 2.853, 31.257], [6.043, 4.273, 29.242], [4.013, 5.672, 25.213], [4.008, 7.092, 27.212], [6.043, 8.46, 27.13], [6.043, 9.974, 25.213], [4.028, 5.692, 29.242], [4.008, 7.092, 31.272], [6.043, 8.46, 31.354], [6.043, 9.97, 29.242]]}, "superlattice_after_relaxing": {"cell_A": [[8.057, 0.0, 0.0], [0.0, 11.394, 0.0], [0.0, 0.0, 32.264]], "symbols": ["Mg", "S", "Mg", "S", "Mg", "S", "Mg", "S", "Mg", "S", "Mg", "S", "Mg", "S", "Mg", "Se", "Mg", "S", "Mg", "S", "Mg", "S", "Mg", "Se", "Mg", "S", "Mg", "S", "Mg", "S", "Mg", "Se", "Mg", "S", "Mg", "S", "Mg", "S", "Mg", "S", "Mg", "S", "Mg", "S", "Mg", "S", "Mg", "Se", "Mg", "S", "Mg", "S", "Mg", "S", "Mg", "Se", "Mg", "S", "Mg", "S", "Mg", "S", "Mg", "Se", "Al", "As", "Al", "As", "Al", "As", "Al", "As", "Al", "As", "Al", "As", "Al", "As", "Al", "As", "Al", "As", "Al", "As", "Al", "As", "Al", "As", "Al", "As", "Al", "As", "Al", "As", "Al", "Sb", "Al", "As", "Al", "As", "Al", "As", "Al", "As", "Al", "As", "Al", "As", "Al", "As", "Al", "As", "Al", "As", "Al", "As", "Al", "As", "Al", "As", "Al", "As", "Al", "As", "Al", "As", "Al", "Sb"], "positions_A": [[0.0, 11.294, 0.981], [0.011, 1.277, 3.019], [2.014, 2.684, 3.011], [2.014, 4.146, 1.016], [8.058, -0.061, 5.061], [0.013, 1.272, 7.11], [2.014, 2.694, 7.063], [2.014, 4.091, 5.036], [0.008, 5.574, 1.002], [0.013, 6.932, 3.038], [2.014, 8.329, 2.907], [2.014, 9.844, 0.948], [0.061, 5.568, 5.067], [0.01, 6.928, 7.106], [2.014, 8.34, 7.107], [2.014, 9.789, 5.005], [4.028, 11.294, 0.981], [4.017, 1.277, 3.019], [6.043, 2.637, 2.909], [6.043, 4.145, 0.949], [4.027, -0.061, 5.061], [4.015, 1.272, 7.11], [6.043, 2.644, 7.108], [6.043, 4.093, 5.009], [4.02, 5.574, 1.002], [4.016, 6.932, 3.038], [6.043, 8.301, 2.982], [6.043, 9.823, 1.041], [3.967, 5.568, 5.067], [4.018, 6.928, 7.106], [6.043, 8.319, 7.116], [6.043, 9.795, 5.043], [0.006, 11.207, 9.091], [0.014, 1.271, 11.076], [2.014, 2.695, 11.066], [2.014, 4.099, 9.066], [8.056, -0.066, 13.132], [0.012, 1.313, 15.193], [2.014, 2.775, 15.14], [2.014, 4.108, 13.072], [0.004, 5.49, 9.09], [0.01, 6.924, 11.078], [2.014, 8.333, 11.01], [2.014, 9.8, 9.062], [0.058, 5.571, 13.131], [0.007, 6.981, 15.182], [2.014, 8.43, 15.247], [2.014, 9.795, 13.091], [4.022, 11.207, 9.091], [4.014, 1.271, 11.076], [6.042, 2.64, 11.016], [6.042, 4.101, 9.064], [4.029, -0.066, 13.132], [4.016, 1.313, 15.193], [6.042, 2.731, 15.25], [6.043, 4.1, 13.096], [4.025, 5.49, 9.09], [4.018, 6.924, 11.078], [6.042, 8.312, 11.001], [6.042, 9.8, 9.062], [3.97, 5.571, 13.131], [4.021, 6.981, 15.182], [6.043, 8.414, 15.186], [6.042, 9.8, 13.053], [0.005, 11.485, 17.194], [0.015, 1.63, 19.126], [2.014, 3.06, 19.148], [2.014, 4.397, 17.119], [0.096, 0.256, 21.168], [0.015, 1.622, 23.209], [2.014, 3.046, 23.222], [2.014, 4.445, 21.189], [0.013, 5.765, 17.178], [0.022, 7.266, 19.122], [2.014, 8.728, 19.19], [2.014, 10.11, 17.186], [-0.001, 5.866, 21.167], [0.02, 7.262, 23.205], [2.014, 8.715, 23.224], [2.014, 10.136, 21.211], [4.023, 11.485, 17.194], [4.014, 1.63, 19.126], [6.043, 3.037, 19.197], [6.043, 4.412, 17.185], [3.933, 0.256, 21.168], [4.014, 1.622, 23.209], [6.043, 3.024, 23.217], [6.043, 4.445, 21.21], [4.016, 5.765, 17.178], [4.007, 7.266, 19.122], [6.043, 8.643, 19.049], [6.043, 10.114, 17.105], [4.029, 5.866, 21.167], [4.009, 7.262, 23.205], [6.043, 8.632, 23.306], [6.043, 10.132, 21.182], [0.006, 11.564, 25.206], [0.015, 1.62, 27.2], [2.014, 3.042, 27.236], [2.014, 4.441, 25.229], [0.098, 0.266, 29.242], [0.018, 1.589, 31.286], [2.014, 2.976, 31.26], [2.014, 4.446, 29.276], [0.015, 5.843, 25.208], [0.02, 7.262, 27.207], [2.014, 8.715, 27.241], [2.014, 10.139, 25.231], [0.0, 5.871, 29.241], [0.025, 7.209, 31.287], [2.014, 8.627, 31.222], [2.014, 10.137, 29.268], [4.023, 11.564, 25.206], [4.014, 1.62, 27.2], [6.043, 3.022, 27.243], [6.043, 4.442, 25.23], [3.93, 0.266, 29.242], [4.011, 1.589, 31.286], [6.043, 2.942, 31.208], [6.043, 4.446, 29.261], [4.014, 5.843, 25.208], [4.009, 7.262, 27.207], [6.043, 8.635, 27.168], [6.043, 10.141, 25.235], [4.028, 5.871, 29.241], [4.003, 7.21, 31.287], [6.043, 8.539, 31.36], [6.043, 10.141, 29.304]]}, "run_times": ["r²SCAN+rVV10 relaxation of a strained layer in VASP, 2 runs (32 atoms): 1,115 to 4,761 s each on 16 vCPUs (AMD EPYC, Intel Xeon).", "r²SCAN and HSE06 levels of a strained layer in VASP, 2 runs (32 atoms): 551 to 958 s each on 16 vCPUs (AMD EPYC).", "r²SCAN levels of a strained layer, without and with spin–orbit coupling, in VASP, 2 runs (32 atoms): 288 to 543 s each on 16 vCPUs (AMD EPYC, Intel Xeon).", "r²SCAN relaxation of the superlattice in VASP (128 atoms): 1,880 s on 60 vCPUs (AMD EPYC)."]}